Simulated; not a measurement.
{"material": "Ni(111) on Sr-ended SrZrO₃(101) (orthorhombic perovskite structure)", "family": "metal films on oxides and halides", "design": {"metal": "Ni(111)", "substrate": "SrZrO3(101):Sr"}, "interface": "Ni(111) on Sr-ended SrZrO₃(101) (orthorhombic perovskite structure)", "metal_structure": "fcc", "model": "A clean film on a clean face, at 0 K. It is strained to a common cell with at least six of its atoms to a layer, and never to a smaller one or a multiple of that, even where the two lattices match, so it usually meets the face at many different sites. The work of adhesion is the work to part them, or twice the metal's surface energy if that is less. The contact angle follows from it by the Young–Dupré equation.", "method": "r²SCAN+rVV10 with PAW at 450 eV, in the DFT code. The learned potential PET-MAD searched for the face's reconstruction and the film's placing, and DFT relaxed the lowest that it found, with the ceramic's lower half held and the film's outer layers rigid. There is no dipole correction. Each material's crystal and surface energy, and an insulator's band edges, were calculated once beforehand, and aren't among this design's timed runs.", "check_against_measurements": {"summary": "The work of adhesion was compared with published wetting, mostly read at second hand (Harding 1970, Ogino 1973, Li 1992, Gladkikh 2015, and others). Nearly all is of liquid drops, whose works were divided by 0.78, the median ratio of the liquids' measured tensions to the calculated surface energies. On 46 pairs, changes were 0.73 J/m² off, against 0.84 for predicting none, but changes of substrate alone were no better than predicting none, and Fe, Co and Ni on silica came out about 1 J/m² too low. So the least change is supported only for a change of metal. A single contact angle, fitted to all pairs, does better, at 0.60. Pairs that reacted in the laboratory were left out, though some are allowed here, such as Ti on MgO. The angle was not scored, and the height and the barrier are unchecked. Three pairs that were found later, on Y₂O₃ and BaTiO₃, were missed by 0.4 to 0.6 J/m², and leave those figures nearly as they are. Only 16 of the listed crystals were compared, so the rest are unchecked, as are films of Sb, Bi and compounds.", "properties": {"work of adhesion": {"bar": "missed, with an error in a change of 0.73 J/m² where at most 0.45 was allowed, and 73% of signs right where 80% were needed", "least_change_taken_as_resolved": "0.8 J/m²"}}, "failed": {"a work of adhesion's change between two substrates": "an error in a change of 0.68 J/m², against a bar of 0.45 and 0.60 for predicting no change"}}, "known_limit": "The work to part is the strained film's, while the metal's surface energy is the unstrained one. The contact angle, the cap on the work of adhesion and any interface energy therefore mix the two, and may be biased where the strain changes the film's area by over 5%, as it does in this cell. The size of that bias wasn't calculated.", "warnings": ["This face's ending names its highest atoms, or an ionic crystal's highest cation, which needn't make up its whole outer plane.", "The pair was screened for reactions by a potential with no spin, which can miss this metal's."], "work_of_adhesion_J_per_m2": 1.37, "work_to_part_J_per_m2": 1.37, "work_to_part_before_sides_relax_J_per_m2": 2.17, "work_to_part_by_PET_MAD_J_per_m2": 1.15, "given_back_as_sides_relax_J_per_m2": {"film": 0.69, "ceramic": 0.1}, "contact_angle_degrees": 116, "metal_surface_energy_J_per_m2": 2.47, "ceramic_surface_energy_mean_of_both_faces_J_per_m2": 1.44, "first_layer_above_highest_ceramic_atom_angstrom": 2.43, "first_layer_to_nearest_ceramic_atom": {"Ni–Sr": {"least_angstrom": 2.9, "mean_angstrom": 3.21, "film_atoms": 28, "film_atoms_near_the_least": 15, "near_means_within_angstrom": 0.35}, "Ni–O": {"least_angstrom": 1.92, "mean_angstrom": 3.02, "film_atoms": 28, "film_atoms_near_the_least": 8, "near_means_within_angstrom": 0.35}, "Ni–Zr": {"least_angstrom": 3.92, "mean_angstrom": 4.84, "film_atoms": 28, "film_atoms_near_the_least": 8, "near_means_within_angstrom": 0.35}}, "in_the_top_angstrom_of_a_cell_of_the_bare_face": "4 O and 4 Sr", "area_angstrom2": 134.3, "film_principal_strains": [-0.0357, -0.0438], "angle_as_laid_between_film_shortest_in_plane_bond_and_face_shortest_repeat_degrees": 0.0, "k_mesh": [3, 2, 1], "electron_barrier_with_HSE06_edges_eV": 2.05, "ceramic_HSE06_gap_on_its_mesh_eV": 5.34, "barrier_range_over_the_middle_atoms_eV": 0.74, "barrier_definition": "The bulk's HSE06 conduction edge, lined up on the electrostatic potential at the slab's middle atoms, less the slab's r²SCAN+rVV10 Fermi level. The range is the span of those atoms' line-ups. That span is between single sites of a thin, relaxed slab, and isn't the mean's error. In 173 test designs the innermost atoms alone moved the mean by at most about 0.25 eV.", "bulk_HSE06_and_r2SCAN_edges_seconds_on_16_CPUs": 61, "crystals": ["SrZrO₃ is indexed in Pnma, with a = 5.824 Å, b = 8.187 Å, c = 5.776 Å, as DFT relaxed it. It started from the Crystallography Open Database's entry 1528398, which PET-MAD relaxed first."], "structure_relaxed_by_PET_MAD": {"cell_angstrom": [[0.0, -8.187, 0.0], [16.406, 0.0, 0.0], [0.0, 0.0, 26.237]], "elements": ["Sr", "Sr", "Sr", "Sr", "O", "O", "O", "O", "O", "O", "O", "O", "Sr", "Sr", "Sr", "Sr", "O", "O", "O", "O", "O", "O", "O", "O", "Zr", "Zr", "Zr", "Zr", "Zr", "Zr", "Zr", "Zr", "O", "O", "O", "O", "O", "O", "O", "O", "Sr", "Sr", "Sr", "Sr", "O", "O", "O", "O", "O", "O", "O", "O", "Sr", "Sr", "Sr", "Sr", "O", "O", "O", "O", "O", "O", "O", "O", "Zr", "Zr", "Zr", "Zr", "Zr", "Zr", "Zr", "Zr", "O", "O", "O", "O", "O", "O", "O", "O", "Ni", "Ni", "Ni", "Ni", "Ni", "Ni", "Ni", "Ni", "Ni", "Ni", "Ni", "Ni", "Ni", "Ni", "Ni", "Ni", "Ni", "Ni", "Ni", "Ni", "Ni", "Ni", "Ni", "Ni", "Ni", "Ni", "Ni", "Ni", "Ni", "Ni", "Ni", "Ni", "Ni", "Ni", "Ni", "Ni", "Ni", "Ni", "Ni", "Ni", "Ni", "Ni", "Ni", "Ni", "Ni", "Ni", "Ni", "Ni", "Ni", "Ni", "Ni", "Ni", "Ni", "Ni", "Ni", "Ni", "Ni", "Ni", "Ni", "Ni", "Ni", "Ni", "Ni", "Ni", "Ni", "Ni", "Ni", "Ni", "Ni", "Ni", "Ni", "Ni", "Ni", "Ni", "Ni", "Ni", "Ni", "Ni", "Ni", "Ni", "Ni", "Ni", "Ni", "Ni", "Ni", "Ni", "Ni", "Ni", "Ni", "Ni", "Ni", "Ni", "Ni", "Ni", "Ni", "Ni", "Ni", "Ni", "Ni", "Ni", "Ni", "Ni", "Ni", "Ni", "Ni", "Ni", "Ni", "Ni", "Ni", "Ni", "Ni", "Ni"], "positions_angstrom": [[14.47, -6.129, 11.979], [6.21, -6.169, 11.808], [10.08, -6.139, 12.022], [2.115, -6.134, 11.99], [12.42, -3.832, 12.072], [4.452, -3.931, 12.02], [12.421, -0.219, 12.072], [4.46, -0.207, 12.015], [16.356, -4.331, 12.084], [7.94, -4.314, 12.021], [16.369, -7.911, 12.086], [7.951, -8.011, 12.027], [10.427, -2.029, 11.904], [2.313, -2.038, 11.919], [14.456, -2.041, 11.924], [6.295, -2.07, 11.754], [8.486, -2.054, 10.304], [0.302, -2.04, 10.373], [10.295, -4.453, 10.21], [2.124, -4.404, 10.214], [10.294, -7.834, 10.214], [2.129, -7.879, 10.22], [12.734, -6.134, 10.161], [4.451, -6.146, 10.107], [8.273, -0.025, 9.99], [0.088, -0.014, 10.042], [8.272, -4.081, 9.991], [0.087, -4.066, 10.038], [12.35, -8.188, 10.027], [4.169, -8.207, 9.983], [12.346, -4.079, 10.028], [4.168, -4.085, 9.985], [11.971, -2.041, 9.757], [3.804, -2.052, 9.767], [14.416, -3.771, 9.828], [6.215, -3.816, 9.665], [14.418, -0.313, 9.832], [6.217, -0.282, 9.667], [16.208, -6.136, 9.698], [7.995, -6.148, 9.695], [10.238, -6.141, 8.07], [2.035, -6.141, 8.07], [14.284, -6.141, 8.014], [6.082, -6.141, 8.014], [8.586, -3.769, 7.916], [0.383, -3.769, 7.916], [8.586, -0.325, 7.916], [0.383, -0.325, 7.916], [12.092, -4.418, 7.914], [3.889, -4.418, 7.914], [12.092, -7.863, 7.914], [3.889, -7.863, 7.914], [14.596, -2.047, 7.815], [6.393, -2.047, 7.815], [10.456, -2.051, 7.576], [2.253, -2.051, 7.576], [12.546, -2.051, 6.148], [4.343, -2.051, 6.148], [14.458, -4.208, 6.286], [6.255, -4.208, 6.286], [14.457, -8.082, 6.282], [6.254, -8.082, 6.282], [8.42, -6.143, 6.198], [0.217, -6.143, 6.198], [12.399, -8.124, 5.964], [4.196, -8.124, 5.964], [8.329, -0.016, 5.985], [0.126, -0.016, 5.985], [8.323, -4.082, 5.985], [0.12, -4.082, 5.985], [12.395, -4.167, 5.963], [4.192, -4.167, 5.963], [16.303, -2.052, 5.69], [8.1, -2.052, 5.69], [10.363, -3.95, 5.731], [2.16, -3.95, 5.731], [10.367, -0.163, 5.724], [2.164, -0.163, 5.724], [12.426, -6.146, 5.5], [4.224, -6.146, 5.5], [10.934, -14.278, 14.76], [10.924, -10.188, 14.767], [12.137, -8.158, 13.914], [13.211, -14.264, 14.723], [12.136, -12.212, 13.924], [13.221, -10.169, 14.742], [14.407, -8.113, 14.694], [15.6, -14.264, 14.764], [14.412, -12.206, 14.696], [15.609, -10.171, 14.719], [16.687, -8.12, 13.932], [17.894, -14.283, 14.785], [16.684, -12.257, 13.918], [17.888, -10.189, 14.734], [19.06, -8.144, 14.662], [20.298, -14.318, 14.702], [19.045, -12.237, 14.665], [20.292, -10.229, 14.737], [21.323, -8.298, 13.846], [22.602, -14.582, 14.649], [21.304, -12.327, 13.846], [22.618, -10.483, 14.629], [23.922, -8.231, 13.856], [8.522, -14.318, 14.752], [23.9, -12.388, 13.855], [8.522, -10.223, 14.685], [9.776, -8.142, 14.67], [9.76, -12.233, 14.666], [9.697, -14.862, 16.738], [9.689, -10.765, 16.727], [10.884, -8.723, 16.684], [12.058, -14.892, 16.734], [10.881, -12.814, 16.676], [12.056, -10.798, 16.737], [13.216, -8.731, 16.67], [14.403, -14.876, 16.736], [13.213, -12.824, 16.662], [14.409, -10.781, 16.732], [15.6, -8.731, 16.662], [16.757, -14.893, 16.747], [15.598, -12.822, 16.677], [16.758, -10.797, 16.725], [17.931, -8.723, 16.666], [19.124, -14.862, 16.733], [17.931, -12.815, 16.685], [19.116, -10.766, 16.731], [20.339, -8.694, 16.654], [21.471, -14.82, 16.75], [20.335, -12.787, 16.646], [21.476, -10.726, 16.752], [22.612, -8.573, 15.922], [23.742, -14.822, 16.759], [22.607, -12.663, 15.925], [23.748, -10.721, 16.741], [8.479, -8.693, 16.642], [8.474, -12.786, 16.659], [8.548, -7.355, 18.736], [8.548, -11.449, 18.736], [9.72, -9.402, 18.736], [10.892, -7.355, 18.736], [9.72, -13.496, 18.736], [10.892, -11.449, 18.736], [12.064, -9.402, 18.736], [13.236, -7.355, 18.736], [12.064, -13.496, 18.736], [13.236, -11.449, 18.736], [14.407, -9.402, 18.736], [15.579, -7.355, 18.736], [14.407, -13.496, 18.736], [15.579, -11.449, 18.736], [16.751, -9.402, 18.736], [17.923, -7.355, 18.736], [16.751, -13.496, 18.736], [17.923, -11.449, 18.736], [19.095, -9.402, 18.736], [20.267, -7.355, 18.736], [19.095, -13.496, 18.736], [20.267, -11.449, 18.736], [21.438, -9.402, 18.736], [22.61, -7.355, 18.736], [21.438, -13.496, 18.736], [22.61, -11.449, 18.736], [23.782, -9.402, 18.736], [23.782, -13.496, 18.736], [10.892, -14.178, 20.737], [10.892, -10.084, 20.737], [12.064, -8.038, 20.737], [13.236, -14.178, 20.737], [12.064, -12.131, 20.737], [13.236, -10.084, 20.737], [14.407, -8.038, 20.737], [15.579, -14.178, 20.737], [14.407, -12.131, 20.737], [15.579, -10.084, 20.737], [16.751, -8.038, 20.737], [17.923, -14.178, 20.737], [16.751, -12.131, 20.737], [17.923, -10.084, 20.737], [19.095, -8.038, 20.737], [20.267, -14.178, 20.737], [19.095, -12.131, 20.737], [20.267, -10.084, 20.737], [21.438, -8.038, 20.737], [22.61, -14.178, 20.737], [21.438, -12.131, 20.737], [22.61, -10.084, 20.737], [23.782, -8.038, 20.737], [8.548, -14.178, 20.737], [23.782, -12.131, 20.737], [8.548, -10.084, 20.737], [9.72, -8.038, 20.737], [9.72, -12.131, 20.737]]}, "structure_relaxed_by_DFT": {"cell_angstrom": [[0.0, -8.187, 0.0], [16.406, 0.0, 0.0], [0.0, 0.0, 26.237]], "elements": ["Sr", "Sr", "Sr", "Sr", "O", "O", "O", "O", "O", "O", "O", "O", "Sr", "Sr", "Sr", "Sr", "O", "O", "O", "O", "O", "O", "O", "O", "Zr", "Zr", "Zr", "Zr", "Zr", "Zr", "Zr", "Zr", "O", "O", "O", "O", "O", "O", "O", "O", "Sr", "Sr", "Sr", "Sr", "O", "O", "O", "O", "O", "O", "O", "O", "Sr", "Sr", "Sr", "Sr", "O", "O", "O", "O", "O", "O", "O", "O", "Zr", "Zr", "Zr", "Zr", "Zr", "Zr", "Zr", "Zr", "O", "O", "O", "O", "O", "O", "O", "O", "Ni", "Ni", "Ni", "Ni", "Ni", "Ni", "Ni", "Ni", "Ni", "Ni", "Ni", "Ni", "Ni", "Ni", "Ni", "Ni", "Ni", "Ni", "Ni", "Ni", "Ni", "Ni", "Ni", "Ni", "Ni", "Ni", "Ni", "Ni", "Ni", "Ni", "Ni", "Ni", "Ni", "Ni", "Ni", "Ni", "Ni", "Ni", "Ni", "Ni", "Ni", "Ni", "Ni", "Ni", "Ni", "Ni", "Ni", "Ni", "Ni", "Ni", "Ni", "Ni", "Ni", "Ni", "Ni", "Ni", "Ni", "Ni", "Ni", "Ni", "Ni", "Ni", "Ni", "Ni", "Ni", "Ni", "Ni", "Ni", "Ni", "Ni", "Ni", "Ni", "Ni", "Ni", "Ni", "Ni", "Ni", "Ni", "Ni", "Ni", "Ni", "Ni", "Ni", "Ni", "Ni", "Ni", "Ni", "Ni", "Ni", "Ni", "Ni", "Ni", "Ni", "Ni", "Ni", "Ni", "Ni", "Ni", "Ni", "Ni", "Ni", "Ni", "Ni", "Ni", "Ni", "Ni", "Ni", "Ni", "Ni", "Ni", "Ni", "Ni"], "positions_angstrom": [[14.493, -6.122, 11.937], [6.205, -6.159, 11.782], [10.006, -6.134, 11.995], [2.073, -6.128, 11.953], [12.444, -3.784, 12.052], [4.477, -3.908, 12.01], [12.455, -0.28, 12.052], [4.483, -0.235, 12.007], [16.352, -4.368, 12.066], [7.924, -4.34, 12.017], [16.347, -7.884, 12.066], [7.925, -7.99, 12.02], [10.457, -2.027, 11.862], [2.329, -2.034, 11.88], [14.448, -2.032, 11.884], [6.292, -2.061, 11.728], [8.48, -2.054, 10.318], [0.292, -2.04, 10.389], [10.294, -4.439, 10.224], [2.127, -4.383, 10.221], [10.294, -7.847, 10.232], [2.129, -7.898, 10.232], [12.729, -6.135, 10.167], [4.435, -6.146, 10.115], [8.272, -0.028, 9.979], [0.086, -0.018, 10.022], [8.272, -4.076, 9.979], [0.086, -4.062, 10.019], [12.354, -8.188, 10.01], [4.171, -8.208, 9.97], [12.35, -4.081, 10.012], [4.171, -4.083, 9.971], [11.983, -2.042, 9.726], [3.818, -2.052, 9.75], [14.419, -3.781, 9.82], [6.218, -3.82, 9.668], [14.42, -0.307, 9.813], [6.218, -0.278, 9.667], [16.219, -6.135, 9.697], [8.001, -6.147, 9.708], [10.238, -6.141, 8.07], [2.035, -6.141, 8.07], [14.284, -6.141, 8.014], [6.082, -6.141, 8.014], [8.586, -3.769, 7.916], [0.383, -3.769, 7.916], [8.586, -0.325, 7.916], [0.383, -0.325, 7.916], [12.092, -4.418, 7.914], [3.889, -4.418, 7.914], [12.092, -7.863, 7.914], [3.889, -7.863, 7.914], [14.596, -2.047, 7.815], [6.393, -2.047, 7.815], [10.456, -2.051, 7.576], [2.253, -2.051, 7.576], [12.546, -2.051, 6.148], [4.343, -2.051, 6.148], [14.458, -4.208, 6.286], [6.255, -4.208, 6.286], [14.457, -8.082, 6.282], [6.254, -8.082, 6.282], [8.42, -6.143, 6.198], [0.217, -6.143, 6.198], [12.399, -8.124, 5.964], [4.196, -8.124, 5.964], [8.329, -0.016, 5.985], [0.126, -0.016, 5.985], [8.323, -4.082, 5.985], [0.12, -4.082, 5.985], [12.395, -4.167, 5.963], [4.192, -4.167, 5.963], [16.303, -2.052, 5.69], [8.1, -2.052, 5.69], [10.363, -3.95, 5.731], [2.16, -3.95, 5.731], [10.367, -0.163, 5.724], [2.164, -0.163, 5.724], [12.426, -6.146, 5.5], [4.224, -6.146, 5.5], [10.942, -14.269, 14.762], [10.928, -10.175, 14.776], [12.127, -8.147, 13.92], [13.215, -14.263, 14.746], [12.124, -12.208, 13.934], [13.217, -10.165, 14.772], [14.408, -8.107, 14.706], [15.601, -14.259, 14.789], [14.408, -12.2, 14.706], [15.601, -10.168, 14.744], [16.694, -8.115, 13.942], [17.886, -14.271, 14.793], [16.692, -12.242, 13.931], [17.879, -10.175, 14.741], [19.044, -8.129, 14.664], [20.298, -14.311, 14.733], [19.031, -12.223, 14.669], [20.295, -10.219, 14.764], [21.321, -8.271, 13.878], [22.6, -14.582, 14.693], [21.296, -12.304, 13.879], [22.618, -10.478, 14.677], [23.924, -8.216, 13.892], [8.516, -14.314, 14.784], [23.903, -12.359, 13.893], [8.522, -10.221, 14.724], [9.788, -8.132, 14.67], [9.778, -12.222, 14.669], [9.708, -14.871, 16.75], [9.7, -10.775, 16.744], [10.886, -8.728, 16.702], [12.061, -14.893, 16.75], [10.886, -12.82, 16.692], [12.059, -10.796, 16.754], [13.22, -8.735, 16.7], [14.404, -14.886, 16.752], [13.217, -12.828, 16.688], [14.41, -10.791, 16.748], [15.596, -8.735, 16.689], [16.754, -14.89, 16.765], [15.593, -12.827, 16.704], [16.755, -10.797, 16.742], [17.926, -8.726, 16.683], [19.115, -14.87, 16.747], [17.929, -12.82, 16.704], [19.107, -10.775, 16.744], [20.32, -8.7, 16.668], [21.46, -14.824, 16.779], [20.322, -12.79, 16.654], [21.466, -10.731, 16.777], [22.604, -8.593, 16.06], [23.752, -14.826, 16.786], [22.609, -12.687, 16.059], [23.758, -10.73, 16.771], [8.489, -8.697, 16.649], [8.492, -12.792, 16.67], [8.548, -7.36, 18.766], [8.548, -11.454, 18.766], [9.72, -9.407, 18.766], [10.891, -7.36, 18.766], [9.72, -13.501, 18.766], [10.891, -11.454, 18.766], [12.063, -9.407, 18.766], [13.235, -7.36, 18.766], [12.063, -13.501, 18.766], [13.235, -11.454, 18.766], [14.407, -9.407, 18.766], [15.579, -7.36, 18.766], [14.407, -13.501, 18.766], [15.579, -11.454, 18.766], [16.75, -9.407, 18.766], [17.922, -7.36, 18.766], [16.75, -13.501, 18.766], [17.922, -11.454, 18.766], [19.094, -9.407, 18.766], [20.266, -7.36, 18.766], [19.094, -13.501, 18.766], [20.266, -11.454, 18.766], [21.438, -9.407, 18.766], [22.61, -7.36, 18.766], [21.438, -13.501, 18.766], [22.61, -11.454, 18.766], [23.782, -9.407, 18.766], [23.782, -13.501, 18.766], [10.891, -14.183, 20.767], [10.891, -10.089, 20.767], [12.063, -8.043, 20.767], [13.235, -14.183, 20.767], [12.063, -12.136, 20.767], [13.235, -10.089, 20.767], [14.407, -8.043, 20.767], [15.579, -14.183, 20.767], [14.407, -12.136, 20.767], [15.579, -10.089, 20.767], [16.75, -8.043, 20.767], [17.922, -14.183, 20.767], [16.75, -12.136, 20.767], [17.922, -10.089, 20.767], [19.094, -8.043, 20.767], [20.266, -14.183, 20.767], [19.094, -12.136, 20.767], [20.266, -10.089, 20.767], [21.438, -8.043, 20.767], [22.61, -14.183, 20.767], [21.438, -12.136, 20.767], [22.61, -10.089, 20.767], [23.782, -8.043, 20.767], [8.548, -14.183, 20.767], [23.782, -12.136, 20.767], [8.548, -10.089, 20.767], [9.72, -8.043, 20.767], [9.72, -12.136, 20.767]]}, "run_times": ["search of a film's placings with PET-MAD (192 atoms): 250 s on 16 vCPUs (AMD EPYC).", "r²SCAN+rVV10 relaxation of a slab, 4 runs (112 to 192 atoms): 125 to 4,956 s each on 60 vCPUs (AMD EPYC, Intel Xeon).", "r²SCAN+rVV10 relaxation of a slab, 2 runs (80 atoms): 192 to 863 s each on 16 vCPUs (AMD EPYC, Intel Xeon).", "r²SCAN+rVV10 levels of a slab (192 atoms): 350 s on 60 vCPUs (Intel Xeon)."]}